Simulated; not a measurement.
{"formula": "Ga4SnS7", "space_group": "Pc", "property": "point defect", "of": {"defect": "Ga vacancy", "site": ["Ga", "2a", 0.5044, 0.0726, 0.0022]}, "method": {"name": "r²SCAN supercell at one k-point, searched from several starting structures in PBEsol, corrected for its size, and set against HSE06's band edges", "program": "VASP 6.6.1, with our DFT code for the band edges and the permittivity, and pydefect 0.10.1 for the correction", "known_error": "This sort of defect wasn't checked systematically, but donors' levels deeper than 0.1 eV were 0.4 eV from measured ones on average, and anion vacancies' 0.6 eV, and localised holes were up to 0.8 eV too deep; formation energies were 0.5 eV off for Schottky and Frenkel pairs, nearly all in halides, and a like calculation of neutral oxygen vacancies was 0.8 eV off."}, "notes": ["The remaining notes are on the crystal's structure and ground state.", "The gap in r²SCAN is typically 20 to 30% too narrow, by our tests."], "caution": "Some of these results are doubtful; see the notes after them.", "values": {"host_band_gap_eV": 3.24, "stable_charges": [3, 1, -1, -2, -3], "further_charges_may_be_stable": true, "transition_levels": [{"charges": "+3/+1", "above_valence_band_eV": 0.3, "below_conduction_band_eV": 2.94}, {"charges": "+1/-1", "above_valence_band_eV": 0.73, "below_conduction_band_eV": 2.51}, {"charges": "-1/-2", "above_valence_band_eV": null, "below_conduction_band_eV": null}, {"charges": "-2/-3", "above_valence_band_eV": 1.91, "below_conduction_band_eV": 1.33, "kind": "hole localised at the defect"}], "formation_energy_with_fermi_level_at_valence_band_top_eV": {"+3": 1.37, "+2": 1.68, "+1": 1.97, "0": 2.87, "-1": 3.42, "-2": 4.75, "-3": 6.66}, "formation_energy_with_fermi_level_in_mid_gap_eV": 1.51, "growth_for_these_energies": {"favours_the_defect": "most", "chemical_potentials_from_elements_at_0_K_eV": {"Ga": -1.61}, "in_equilibrium_with": ["solid Ga₂S₃ from the Materials Project", "solid SnS₂ from the Materials Project"]}, "opposite_growth": {"chemical_potentials_from_elements_at_0_K_eV": {"Ga": -0.52}, "in_equilibrium_with": ["elemental Sn", "solid GaS from the Materials Project"], "adds_to_formation_energy_eV": 1.09}, "unpaired_electrons": {"+3": 0, "+1": 0, "-1": 0, "-2": 1, "-3": 0}, "capture_of_a_carrier": {"charge_before": -2, "captures": "electron", "zero_phonon_line_eV": 1.33, "relaxation_energy_eV": 0.57, "mean_phonon_energy_meV": 28, "huang_rhys_factor": 20.5, "classical_barrier_to_nonradiative_capture_eV": 0.26, "emission_peak_if_radiative_eV": 0.77, "emission_width_at_300_K_eV": 0.42}}, "structure": {"cell": {"a": 7.31, "b": 6.42, "c": 12.515, "beta": 106.36}, "sites": [["Ga", "2a", 0, 0.0605, 0], ["Ga", "2a", 0.2491, 0.4251, 0.508], ["Ga", "2a", 0.3703, 0.2469, 0.2424], ["Ga", "2a", 0.5044, 0.0726, 0.0022], ["Sn", "2a", 0.8489, 0.3677, 0.1984], ["S", "2a", 0.0916, 0.0642, 0.1915], ["S", "2a", 0.2163, 0.2435, 0.9294], ["S", "2a", 0.3629, 0.4198, 0.6924], ["S", "2a", 0.4771, 0.2628, 0.4367], ["S", "2a", 0.6029, 0.0608, 0.1935], ["S", "2a", 0.7325, 0.2586, 0.9565], ["S", "2a", 0.9626, 0.2702, 0.4358]], "relaxed_in": "r²SCAN", "starting_structure": "a measured one from the Crystallography Open Database"}, "ground_state": {"method": "r²SCAN", "program": "our DFT code", "energy_above_hull_meV_per_atom": 0, "magnetic_order": "none"}, "notes_on_the_results": {"notes": ["Charges from +3 to −3 were calculated, in a supercell of 48 atoms whose images lie 9.7 Å apart. There, at one mean-value k-point, away from Γ, VASP relaxed 51 defect structures with PBEsol, and then, with r²SCAN, the best at each charge that the defect held. A relaxation stops, often at its first step in the second functional, once it is predicted to gain under 4 meV more in the first or 8 meV in the second, and that gain is counted. One that runs out of steps may have up to 50 meV left. The size correction (after Kumagai and Oba) uses a static permittivity of 8 to 21 by axis. Of three sites it is on the one that is lowest at a charge of −3, by 0.15 and 0.37 eV in PBEsol. Its other charges were started only there, and on another site its levels may differ. Of the four sites that Ga has, only three were calculated.", "Aligned by the mean electrostatic potential, HSE06's valence-band top lies 0.30 eV below r²SCAN's, and its conduction-band bottom 0.25 eV above r²SCAN's, whose gap is 2.69 eV with the supercell's settings. These values leave out spin–orbit coupling, which hardly changes the ground state's gap. Unless it is said below, a deep level stays put while those edges move, so its depth changes by that edge's shift.", "The level (+3/+1) takes more than one electron at once, but there the charge +2 lies 0.01 eV higher, so near that a negative U isn't shown. The level (+1/−1) takes more than one electron at once (negative U), and there the charge 0 lies 0.18 eV higher. The level (−1/−2) isn't settled, since if the localised hole comes out too deep, it comes out too near the valence band. The crossing (−1/−3) doesn't depend on that, and lies 1.62 eV above the valence-band top. At the level (−2/−3) the hole is localised on and around one Sn (one with 3 S neighbours). Its energy is taken from the orbital that it empties, in the distorted cell with that orbital filled, since r²SCAN would spread it out, and moves with the valence-band top from r²SCAN to HSE06.", "At a charge of −3, its 4 nearest S (at first 2.25 to 2.32 Å away) move by up to 0.1 Å outwards and 0.1 Å inwards. At a charge of −1, one S atom nearby moves 1.1 Å towards the site, and then has 1 S at 2.11 Å and 1 Ga at 2.38 Å. At a charge of +1, one S atom nearby moves 1.3 Å towards the site, and then has 1 S at 2.11 Å and 1 Ga at 2.36 Å, while 2 other S atoms move 0.7 to 0.9 Å, and 4 atoms have between them formed 2 S–S bonds of 2.11 Å. At a charge of +3, one S atom nearby moves 2.3 Å, into the empty site, and then has 2 S at 2.11 Å, and 5 atoms have between them formed 3 S–S bonds of 2.10 to 2.19 Å. At a charge of −2 the defect has the localised hole. 40% of its orbital is on one Sn, with 38% in all on two S nearby. The Sn's 3 bonds to S, of 2.52 to 2.74 Å, shorten by 0.11 Å. The Sn moves 0.29 Å relative to those neighbours.", "At a charge of −2 the defect can capture an electron from the conduction-band bottom, which frees 1.33 eV. The atoms then move, by 6.2 amu^½ Å in mass-weighted distance, and give 0.57 eV to phonons, so the emission peaks at 0.77 eV. Of that relaxation, 0.12 eV is the correction for the cell's size, mostly for the ions' polarisation beyond it. The motion and its forces are only those within the cell. By the forces that set off that motion, the phonons' mean energy is 28 meV, and so the Huang–Rhys factor is 21. That makes the band 0.29 eV wide at half its height in the cold, and 0.42 eV at 300 K. The two states' parabolas cross 0.26 eV up, which is the classical barrier to capture without light. Any error in HSE06's gap passes into these energies. Stiff modes rule the phonons' mean energy, so the Huang–Rhys factor is a lower bound. In our tests in GaN, this method's emission peaks were 0.15 to 0.9 eV too low.", "At a charge of +3 and +1 at least one starting structure didn't settle, or rearranged the whole cell, and is left out. At a charge of −1 or above, the vacancy's holes can bond the anions around it in many ways. So further starting structures brought those anions together, or moved one towards the empty site. The most promising new structures, if any, were also relaxed in r²SCAN, and count where it finds them clearly lower. A still lower one isn't ruled out.", "By this method a hole also traps itself in the perfect crystal, by perhaps 0.30 eV, so no more than the rest of its depth binds it to the defect.", "These numbers aren't settled, and are only for information. Counted from the valence-band top, the runs put the level (−1/−2) at 1.33 eV.", "With the Fermi level less than 1.02 eV below the conduction-band bottom its energy is below zero, so it would form until it had pushed the Fermi level back.", "The size correction reaches 1.9 eV, so the energy at a charge of −3 is less sure. By this method, the last hole at a charge of +3 is bound hardly more deeply, if at all, than one that traps itself in the perfect crystal, which gains perhaps 0.30 eV with its self-interaction avoided. So it may belong or pass to the host, and that charge may not be stable. The charge −2 is stable by only 0.29 eV, which is within this method's error, so it may not be stable at all. Only the nearest neighbours are listed, so longer bonds may be left out. HSE06 often makes so wide a gap too narrow, by a few tenths of an eV or, in the widest, by over 2 eV, so levels may lie further from one edge or both than is given, and one just inside the true gap may be missed. The edges' error also passes into the formation energies of charged states, and of those with a shallow or localised carrier."]}, "run_times": {"this_property": ["Our DFT code, r²SCAN single point (24 atoms, 24 k-points): 23 s on 4 vCPUs (AMD EPYC).", "Our DFT code, HSE06 single point with band energies (24 atoms, 24 k-points, bands at 2 k-points): 3.1 min on 32 vCPUs (AMD EPYC).", "Our DFT code, r²SCAN single point with band energies (24 atoms, 36 k-points, bands at 4 k-points): 13 s on 16 vCPUs (AMD EPYC).", "Our DFT code, r²SCAN DFPT Γ-point phonons, permittivity and Born charges with their ground state (24 atoms, 36 k-points, further k-points of its own for the field's response): 2.8 min on 16 vCPUs (AMD EPYC).", "pydefect, finite-size charge corrections, 67 runs: 2 to 4 s each on 4 vCPUs, summing to 2.7 min.", "Its runs, timed or not, include those on the perfect crystal, and any on an element, but not those behind its hull of competing phases."]}}